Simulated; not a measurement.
{"formula": "Ba2Pd4AlSn", "space_group": "P-3m1", "property": "plasma frequency and Fermi velocity", "method": {"name": "r²SCAN", "program": "The DFT code and BoltzTraP2 26.3.1", "known_error": "In our tests on 28 metals, its plasma frequencies missed the measured ones by 13% in the median and were mostly too high, most of all in the magnets Fe and FeSn, at 1.7 and 2.6 times the measured."}, "notes": ["BoltzTraP2 interpolated the bands from 2234 irreducible k-points. The sums over the Fermi surface are at 300 K, without spin–orbit coupling. The plasma frequency is Drude's, unscreened. All electrons are taken to have one mean free path λ, which isn't calculated. Correlations that make electrons heavier are left out."], "values": {"plasma_frequency_eV": 4.76, "rms_fermi_velocity_1e5_m_per_s": 6.52, "resistivity_times_mean_free_path_1e-16_ohm_m2": 15.4, "lowest_plasma_frequency_eV": 1.06, "highest_plasma_frequency_eV": 5.79, "resistivity_times_mean_free_path_along_best_axis_1e-16_ohm_m2": 10.6, "resistivity_times_mean_free_path_along_worst_axis_1e-16_ohm_m2": 173}, "structure": {"cell": {"a": 4.531, "c": 11.275}, "sites": [["Ba", "2d", "1/3", "2/3", 0.2471], ["Pd", "2d", "1/3", "2/3", 0.5466], ["Pd", "2d", "1/3", "2/3", 0.9603], ["Al", "1a", 0, 0, 0], ["Sn", "1b", 0, 0, 0.5]], "relaxed_in": "r²SCAN", "starting_structure": "a calculated one from the Open Quantum Materials Database"}, "ground_state": {"method": "r²SCAN", "program": "dft", "energy_above_hull_meV_per_atom": 68, "magnetic_order": "none"}, "notes_on_the_results": {"notes": ["The plasma frequency is 5.79 eV in the ab plane and 1.06 along c, with a root mean square of 4.76. On their own k-mesh, these sums have 0.51 states per eV and atom at the Fermi level.", "The resistivity times λ is 10.6 × 10⁻¹⁶ Ω m² in the ab plane and 173 along c, with a harmonic mean of 15.4."]}, "run_times": {"this_property": ["r²SCAN single point with band energies (8 atoms, 243 k-points, bands at 50 k-points): 19 s on 4 vCPUs (AMD EPYC).", "r²SCAN single point with band energies, 9 runs (8 atoms, 243 k-points): from 8 s (bands at 119 k-points) to 23 s (bands at 846 k-points) on 16 vCPUs (AMD EPYC), summing to 2.3 min.", "BoltzTraP2, band interpolation and Boltzmann transport, 5 runs (8 atoms, 5 bands): from 5 s (50 irreducible k-points) to 28 s (2,234 irreducible k-points) on 4 vCPUs (AMD EPYC), summing to 56 s.", "Together these used 42 vCPU-minutes."]}}